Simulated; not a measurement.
{"subject": "Diffusion of one Mo adatom on Ru(0001) with Pb in a quarter of its top layer", "series": ["Adatoms on Ru(0001) with Pb in a quarter of its top layer, in which the adatom changes", "Mo adatoms on Ru(0001), with a solute in a quarter of its top layer, in which the solute changes"], "method": {"PBEsol": "Plane-wave PAW in the DFT code, with a cutoff of 420 eV (the middle of a smooth one), 3 × 3 k-points centred on Γ, Gaussian smearing of 0.15 eV extrapolated to zero, and a dipole correction. Spin is collinear, with a free moment. Each site and saddle is converged to 0.03 eV/Å on DFT's own forces, and each saddle's DFT curvature along its path is negative or nearly zero, unless a doubt says otherwise. Forces had an SCF tolerance of 1e-6 eV an atom, which is looser than the default. Each energy had the default, and the program's search for lower electronic states. In a magnetic slab that search keeps the order of the slab's moments.", "r²SCAN+rVV10": "Converged in the same way at its own lattice constant (+0.2%), with a cutoff of 450 eV. Its points began at PBEsol's, and it had no search of its own for other sites or paths.", "RPBE": "Converged in the same way at its own lattice constant (+1.6%), with a cutoff of 420 eV. Its points began at PBEsol's, and it had no search of its own for other sites or paths.", "search": "The learned potential PET-MAD-S v1.6.0 and then PET-OMAD-S v1.0.0, corrected to this case's 36 PBEsol points, proposed the structures. From 13 unlike places it found 2 sites and traced 2 paths between sites, and 1 exchange with one surface atom, of which DFT followed the lowest if it came within about 0.6 eV of the hops. Every energy here is DFT's, but which sites a saddle joins, and the stability of each point in other directions, rest on that corrected potential.", "left_out": "The energies have no zero-point or thermal part, and no spin–orbit coupling. The cell is neutral, and the surface has no defects but those named."}, "known_errors": ["No measurement on a strained, capped, alloyed or partly covered metal was compared. Against 87 measured barriers on flat faces, mostly of metals, r²SCAN+rVV10's median error is 26% (0.08 eV), more often too high than too low, which misses our mark of 20%. Between cases that share an adatom or a substrate and differ by over 0.1 eV, it has the right order in 169 of 186 pairs, with a mean error of 47% of the mean difference. The measurements have errors too, and those of different laboratories sometimes differ severalfold. On the 67 that all three have, the median errors are 25% in r²SCAN+rVV10, 26% in PBEsol and 19% in RPBE.", "Against 26 measured adsorption energies of metal atoms, nearly all on metals, r²SCAN+rVV10's median error is 26% (0.53 eV; always guessing the measured median gives 15%), and it binds too strongly in 21. That misses our mark of 10%.", "A harder search from other starts, begun on another potential, was made for 24 random cases of this sort. It changed none of 31 barriers by over 0.03 eV, and 2 more had a value in only one of the searches. Rearranged structures are only met by chance, and it met one over 0.1 eV below the usual search's lowest in 1 of those cases. In one its lowest site was 1.6 eV (20%) higher.", "In 15 random cases on flat metals, two more layers with a finer k-mesh and more vacuum changed barriers by a mean of 0.01 eV (2% of their mean size) and at most 0.03 eV, and adsorption energies by a mean of 0.04 eV (1% or less of their mean size) and at most 0.14 eV. In 1 case the larger cell gave no barrier. In one more the two cells' lowest sites were unlike structures, 2.8 eV apart.", "In 11 random cases on flat metals, a wider cell changed barriers by a mean of 0.01 eV (3% of their mean size) and at most 0.07 eV, and adsorption energies by a mean of 0.04 eV (1% of their mean size) and at most 0.11 eV. In one more the two cells' lowest sites were unlike structures, 1.1 eV apart."], "meanings": "An adsorption energy is from the clean slab and the free atom, and is negative where the atom binds. A barrier for hopping is the highest saddle on the lowest route that was found from the adatom's lowest site to a copy of it, less that site's energy. A structure counts as rearranged, and not as a site, if an atom of the slab has left its place, or if the adatom lies over 2 Å below where it would touch the slab from above (by covalent radii). In an exchange the adatom takes a surface atom's place, and that atom becomes the adatom. Its barrier also counts from the lowest site.", "doubts": ["Some of these results are doubtful; see the notes after them."], "energies_eV": {"barrier for hopping, in the easiest direction": {"PBEsol": 1.796, "r²SCAN+rVV10": 1.606, "RPBE": 1.764}, "barrier for exchange with a surface atom": {"PBEsol": 1.662, "r²SCAN+rVV10": 1.535, "RPBE": 1.509}, "adsorption energy": {"PBEsol": -5.681, "r²SCAN+rVV10": -4.411, "RPBE": -4.463}, "energy after an exchange, from the adatom's lowest site": {"PBEsol": -2.181}, "adsorption energy in the rearranged structure": {"PBEsol": -7.863}}, "agreement_between_methods": ["The barrier for hopping spans 0.190 eV among these 3 methods, or 11% of their mean size.", "The adsorption energy spans 1.270 eV among these 3 methods, or 26% of their mean size.", "Of the easiest hop and exchange, exchange is lower in PBEsol, r²SCAN+rVV10 and RPBE.", "They agree on the sign of each energy that more than one of them gives."], "rates_per_second": {"about": "At 25, 100, 250 and 400 °C, for crossing one copy of that saddle from the site that its barrier counts from, by transition-state theory with no tunnelling or recrossing. Every method takes PBEsol's prefactors, which treat the adatom alone, on a held slab, as a quantum harmonic oscillator. The prefactors haven't been checked against measurements, and an error of 0.1 eV in a barrier changes a rate 49-fold at 25 °C and 5.6-fold at 400 °C.", "hopping, in the easiest direction": {"prefactor": "4.0e12, 4.0e12, 4.0e12, 4.0e12 (from vibrations of 3.8, 3.8 and 7.1 THz at the site, and 3.4 and 7.7 THz across the saddle)", "PBEsol": "1.8e-18, 2.2e-12, 2.0e-5, 1.4e-1", "r²SCAN+rVV10": "2.9e-15, 8.2e-10, 1.3e-3, 3.8e0", "RPBE": "6.1e-18, 6.0e-12, 4.0e-5, 2.5e-1", "fastest_over_slowest": "1.6e3, 3.7e2, 68, 26"}, "exchange with a surface atom": {"prefactor": "4.0e12, 4.0e12, 4.0e12, 4.0e12 (assumed to be that for hopping in the easiest direction, so these rates may be tenfold off or more)", "PBEsol": "3.2e-16, 1.4e-10, 3.9e-4, 1.4e0", "r²SCAN+rVV10": "4.5e-14, 7.4e-9, 6.5e-3, 1.3e1", "RPBE": "1.2e-13, 1.7e-8, 1.2e-2, 2.0e1", "fastest_over_slowest": "3.9e2, 1.2e2, 30, 14"}}, "routes_in_PBEsol": {"barrier for hopping, in the easiest direction": "Routes of this height span the whole plane. On the corrected potential one of them has 2 moves, of 3.1 and 3.1 Å, and advances by (2.7, 4.7) Å.", "barrier for exchange with a surface atom": "On the corrected potential the Pb atom that is pushed out ends 4.8 Å from where the adatom was."}, "sites_and_saddles_in_PBEsol": {"lowest site": {"place": "an hcp hollow (above an atom of the second layer)", "nearest_neighbours_A": "3 Ru at 2.33", "height_over_the_clean_slab's_outermost_atom_A": 0.73, "most_displaced_atom_of_the_slab": "Pb, by 0.28 Å", "adatom's_Bader_charge_e": 0.37, "adatom's_Hirshfeld_moment_muB": 0.0, "change_in_the_work_function_eV": -0.38, "atoms_around_the_adatom_A": "Mo 0.00 0.00 0.00; Ru -1.48 -0.86 -1.58; Ru 0.00 1.71 -1.58; Ru 1.48 -0.86 -1.58; Pb -2.76 1.60 -0.51; Pb 0.00 -3.19 -0.51; Pb 2.76 1.60 -0.51; Ru 0.00 0.00 -3.66"}, "saddle of the hop": {"energy_over_the_lowest_site_eV": 1.796, "place": "0.3 Å from the site atop an atom", "nearest_neighbours_A": "1 Ru at 2.13", "height_over_the_clean_slab's_outermost_atom_A": 0.96, "most_displaced_atom_of_the_slab": "Pb, by 0.46 Å", "adatom's_Bader_charge_e": 0.39, "adatom's_Hirshfeld_moment_muB": 0.0, "change_in_the_work_function_eV": -0.27, "adatom's_rough_share_of_the_motion_along_the_path": 0.87, "atoms_around_the_adatom_A": "Mo 0.00 0.00 0.00; Ru -0.52 -0.01 -2.07; Pb 2.67 0.00 -0.76; Ru 0.99 2.17 -1.78; Ru 1.03 -2.21 -1.75; Pb -3.03 -0.05 -0.51; Ru -1.79 2.28 -1.77; Ru -1.75 -2.35 -1.82; Ru 1.03 0.74 -3.94"}, "saddle of the exchange": {"energy_over_the_lowest_site_eV": 1.662, "nearest_neighbours_A": "2 Ru at 2.23", "height_over_the_clean_slab's_outermost_atom_A": 0.48, "most_displaced_atom_of_the_slab": "Pb, by 1.69 Å, with its neighbours 2 Ru at 2.71, 1 Mo at 2.75 Å", "adatom's_Bader_charge_e": 0.5, "adatom's_Hirshfeld_moment_muB": 0.0, "change_in_the_work_function_eV": -0.24, "adatom's_rough_share_of_the_motion_along_the_path": 0.65, "atoms_around_the_adatom_A": "Mo 0.00 0.00 0.00; Ru 1.48 0.97 -1.35; Ru -1.49 0.96 -1.35; Pb 0.00 -2.68 0.62; Ru 2.42 -1.51 -1.32; Ru -2.43 -1.51 -1.32; Ru 0.00 3.23 -1.35; Ru 1.31 -0.69 -3.42; Ru -1.32 -0.70 -3.42; Ru -0.01 1.66 -3.44"}, "end of the exchange": {"energy_over_the_lowest_site_eV": -2.181, "nearest_neighbours_A": "3 Ru at 2.59, 4 Ru at 2.65, 2 Ru at 2.68", "height_over_the_clean_slab's_outermost_atom_A": -0.86, "most_displaced_atom_of_the_slab": "Pb, by 2.97 Å, with its neighbours 2 Ru at 2.75, 1 Ru at 3.22 Å", "place": "in the place of the atom that it pushed out", "adatom's_Bader_charge_e": 0.69, "adatom's_Hirshfeld_moment_muB": 0.0, "change_in_the_work_function_eV": 0.02, "atoms_around_the_adatom_A": "Mo 0.00 0.00 0.00; Ru 1.34 0.77 -2.08; Ru 0.00 -1.54 -2.09; Ru -1.33 0.77 -2.09; Ru -1.31 2.30 -0.02; Ru 1.34 -2.28 -0.02; Ru 2.65 -0.03 -0.02; Ru 1.30 2.31 -0.02; Ru -2.68 0.04 -0.03; Ru -1.30 -2.34 -0.03; Pb -2.14 -1.23 2.34; Ru 0.00 3.11 -2.07; Ru 2.69 -1.56 -2.07; Ru -2.70 -1.56 -2.06"}, "other site 1": {"energy_over_the_lowest_site_eV": 0.447, "place": "an fcc hollow (above no atom of the second layer)", "nearest_neighbours_A": "3 Ru at 2.33", "height_over_the_clean_slab's_outermost_atom_A": 0.81, "most_displaced_atom_of_the_slab": "Ru, by 0.29 Å", "adatom's_Bader_charge_e": 0.37, "adatom's_Hirshfeld_moment_muB": 0.0, "change_in_the_work_function_eV": -0.34, "atoms_around_the_adatom_A": "Mo 0.00 0.00 0.00; Ru 0.00 -1.73 -1.56; Ru -1.49 0.87 -1.56; Ru 1.50 0.87 -1.55; Pb -2.74 -1.58 -0.61; Pb 0.01 3.18 -0.61; Pb 2.76 -1.58 -0.61; Ru -1.35 -0.78 -3.76; Ru 0.00 1.56 -3.76; Ru 1.35 -0.78 -3.76"}}, "clean_surface": {"work_function_eV": {"PBEsol": 4.3, "r²SCAN+rVV10": 4.32, "RPBE": 4.0}, "largest_Hirshfeld_moment_of_an_atom_muB": {"PBEsol": 0.0, "r²SCAN+rVV10": 0.68, "RPBE": 0.0}}, "free_atom": {"moment_muB": {"PBEsol": 6.0, "r²SCAN+rVV10": 6.0, "RPBE": 6.0}}, "notes_on_the_results": {"doubts": ["The search met a structure in which the atom has gone beneath the surface, or displaced or reacted with its atoms, and which is 2.18 eV lower in PBEsol. So any barriers are those of a metastable adatom. In PBEsol that structure is the exchange's end.", "For the lowest site, the program warned in r²SCAN+rVV10 that it couldn't confirm the electronic state as the lowest.", "The clean slab is magnetic in r²SCAN+rVV10 (up to 0.68 μB on an atom), but not in PBEsol and RPBE. That magnetism may be an error of the functional, which its values then carry."]}, "run_times": ["r²SCAN+rVV10 relaxation of a bulk metal in the DFT code (2 atoms): 12 s on 8 vCPUs (AMD EPYC).", "r²SCAN+rVV10 relaxation of a clean slab (64 atoms): 846 s on 16 vCPUs (AMD EPYC).", "PBEsol relaxation of a bulk metal in the DFT code (2 atoms): 8 s on 8 vCPUs (AMD EPYC).", "PBEsol relaxation of a clean slab, 2 runs (64 atoms): 38 to 905 s each on 16 vCPUs (AMD EPYC, Intel Xeon).", "search for sites and paths on the learned potential PET-MAD-S v1.6.0 (65 atoms): 344 s on 8 vCPUs (Intel Xeon).", "PBEsol single points that steer the search in the DFT code, 8 runs (65 atoms): 100 to 328 s each on 16 vCPUs (AMD EPYC 9755, AMD EPYC 9R45, Intel Xeon, Intel Xeon 6975P-C).", "search for sites and paths on the learned potential PET-OMAD-S v1.0.0, corrected to the DFT points so far, 3 runs (65 atoms): 174 to 232 s each on 8 vCPUs (AMD EPYC, Intel Xeon).", "PBEsol points that settle a minimum, and its search for lower states, in the DFT code, 3 runs (65 atoms): 271 to 552 s each on 16 vCPUs (AMD EPYC 9755, AMD EPYC 9R45, Intel Xeon).", "PBEsol points that settle a saddle, and its search for lower states, in the DFT code, 3 runs (65 atoms): 390 to 446 s each on 16 vCPUs (AMD EPYC).", "PBEsol single point of a clean slab, with the search for lower states, in the DFT code (64 atoms): 310 s on 16 vCPUs (AMD EPYC).", "PBEsol states of a free atom in the DFT code (1 atoms): 10 s on 8 vCPUs (AMD EPYC).", "PBEsol single points for the adatom's vibrations in the DFT code, 2 runs (65 atoms): 166 to 298 s each on 16 vCPUs (AMD EPYC, Intel Xeon).", "r²SCAN+rVV10 single point of a clean slab, with the search for lower states, in the DFT code (64 atoms): 428 s on 16 vCPUs (Intel Xeon).", "r²SCAN+rVV10 states of a free atom in the DFT code (1 atoms): 25 s on 8 vCPUs (AMD EPYC).", "r²SCAN+rVV10 points that settle a minimum, and its search for lower states, in the DFT code (65 atoms): 1,503 s on 16 vCPUs (Intel Xeon).", "r²SCAN+rVV10 points that settle a saddle, and its search for lower states, in the DFT code, 3 runs (65 atoms): 753 to 3,090 s each on 16 vCPUs (AMD EPYC, Intel Xeon).", "RPBE relaxation of a bulk metal in the DFT code (2 atoms): 8 s on 8 vCPUs (AMD EPYC).", "RPBE relaxation of a clean slab, 2 runs (64 atoms): 53 to 246 s each on 16 vCPUs (AMD EPYC).", "RPBE single point of a clean slab, with the search for lower states, in the DFT code (64 atoms): 324 s on 16 vCPUs (Intel Xeon).", "RPBE states of a free atom in the DFT code (1 atoms): 9 s on 8 vCPUs (AMD EPYC).", "RPBE points that settle a minimum, and its search for lower states, in the DFT code (65 atoms): 409 s on 16 vCPUs (AMD EPYC).", "RPBE points that settle a saddle, and its search for lower states, in the DFT code, 3 runs (65 atoms): 570 to 786 s each on 16 vCPUs (Intel Xeon, Intel Xeon 6975P-C)."]}